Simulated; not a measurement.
{"material": "amorphous Ga₀.₇Al₀.₃O₀.₉₁N₀.₃₉ on GaN", "family": "amorphous insulators on GaN and silicon carbide", "design": {"channel": "GaN", "host": "Ga", "guest": "Al", "share": 0.3, "nitrogen": 0.3}, "what": "one periodic stack of amorphous Ga₀.₇Al₀.₃O₀.₉₁N₀.₃₉ and GaN(0001), with two interfaces", "formula": "Al18Ga162H18N146O60", "method": "Quenched from the melt with the learned potential PET-MAD, and partly relaxed in r²SCAN with the channel's inner planes held. The barriers use this stack's line-up, HSE06 edges for the channel, and dielectric-dependent PBE0 edges for the vibrating glass. The channel is two mirrored halves, whose backs are capped with hydrogen and face each other across a gap.", "check_against_measurements": {"summary": "Barriers for holes were compared with 18 photoemission values from three groups, mostly of simple oxides on GaN. A change of insulator within one group's values was 0.63 eV off, against 1.03 eV for predicting no change, but among the metal oxides alone it was hardly better than predicting no change. Barriers for electrons failed the same check (1.6 eV off, no better than no change), and oxynitrides, the interface's own dipole and the other properties are unchecked.", "properties": {"barrier for holes": {"bar": "missed, with an error in a change of 0.63 eV, where 0.5 was allowed and predicting no change gives 1.03", "least_change_taken_as_resolved": "0.65 eV"}}, "failed": {"barrier for electrons": "an error in a change of 1.63 eV, against a bar of 0.50 and 1.60 for predicting no change"}}, "known_limit": "Against 12 measured cases on GaN and SiC, ten of this method's conduction edges were within about 0.8 eV, as often high as low. MgO's was about 3 eV too low, and that of an oxide of Al and Ti 1.5 eV too high. So a change in the barrier for electrons between insulators was no better than predicting none.", "caveats": ["By our own rule, a cell is partly crystallised if its cations' strongest Bragg peak is over half a perfect crystal's. Glassy ones have 0.15 to 0.4 of it, and some lie between.", "The hybrid's gaps of these glasses can miss those of real films by about 2 eV either way. Silica's is 9.9 eV against a measured 8.9 (Afanas'ev and Stesmans, 2000), and MgO's barriers on GaN are 2.3 eV for holes and 0.1 for electrons, against a measured 1.2 and 2.8 (Supardan and colleagues, 2019)."], "against_photoemission": "This very pair wasn't compared. In the check's Ga₂O₃ on GaN, the insulator's conduction edge over the channel's valence edge is 0.38 eV below one group's measured value, and the barrier for holes is within 0.1 eV of one group's measured value. Nitrogen moves the valence edge, and this design may miss by another amount.", "quench_ps": 13.8, "partly_crystallised": false, "strongest_bragg_peak_of_the_cations": 0.204, "barriers_ev": {"electrons": 0.99, "holes": -0.114}, "r2scan_gap_at_one_k_point_ev": 1.2, "largest_force_left_ev_angstrom": 0.144, "structure_from_learned_potential": {"lattice_angstrom": [[9.567, 5.524, 0.0], [-9.567, 5.524, 0.0], [0.0, 0.0, 48.184]], "sites_fractional": [["Ga", 0.9974, 0.5009, 0.581], ["Ga", 0.155, 0.8289, 0.5801], ["Ga", 0.0003, 0.0038, 0.5823], ["Ga", 0.169, 0.3396, 0.5827], ["Ga", 0.3285, 0.6723, 0.5813], ["Ga", 0.3337, 0.1721, 0.5831], ["Ga", 0.4978, 0.5048, 0.5812], ["Ga", 0.6666, 0.8433, 0.5849], ["Ga", 0.4925, 0.0018, 0.5833], ["Ga", 0.6624, 0.3302, 0.5835], ["Ga", 0.8248, 0.666, 0.5804], ["Ga", 0.83, 0.1685, 0.5788], ["N", 0.1608, 0.6672, 0.567], ["N", 0.3251, 0.0015, 0.5694], ["N", 0.1673, 0.1709, 0.5697], ["N", 0.3318, 0.5047, 0.5687], ["N", 0.5002, 0.839, 0.5695], ["N", 0.5005, 0.3374, 0.5694], ["N", 0.6619, 0.6741, 0.5693], ["N", 0.8329, 0.0005, 0.5691], ["N", 0.66, 0.1655, 0.5684], ["N", 0.8268, 0.4982, 0.5691], ["N", 0.991, 0.8347, 0.5685], ["N", 0.0015, 0.3355, 0.568], ["Ga", 0.1662, 0.6665, 0.5275], ["Ga", 0.3328, 0.0005, 0.5287], ["Ga", 0.1671, 0.1674, 0.5287], ["Ga", 0.3328, 0.5005, 0.5283], ["Ga", 0.5008, 0.8344, 0.5289], ["Ga", 0.5006, 0.3337, 0.5286], ["Ga", 0.6657, 0.6682, 0.5285], ["Ga", 0.8328, 0.9987, 0.5284], ["Ga", 0.6649, 0.1663, 0.5281], ["Ga", 0.8322, 0.499, 0.5284], ["Ga", 0.999, 0.8338, 0.5279], ["Ga", 0.0012, 0.3341, 0.5279], ["N", 0.0, 0.5, 0.5151], ["N", 0.1667, 0.8333, 0.5151], ["N", 0.0, 0.0, 0.5151], ["N", 0.1667, 0.3333, 0.5151], ["N", 0.3333, 0.6667, 0.5151], ["N", 0.3333, 0.1667, 0.5151], ["N", 0.5, 0.5, 0.5151], ["N", 0.6667, 0.8333, 0.5151], ["N", 0.5, 0.0, 0.5151], ["N", 0.6667, 0.3333, 0.5151], ["N", 0.8333, 0.6667, 0.5151], ["N", 0.8333, 0.1667, 0.5151], ["Ga", 0.0, 0.5, 0.4745], ["Ga", 0.1667, 0.8333, 0.4745], ["Ga", 0.0, 0.0, 0.4745], ["Ga", 0.1667, 0.3333, 0.4745], ["Ga", 0.3333, 0.6667, 0.4745], ["Ga", 0.3333, 0.1667, 0.4745], ["Ga", 0.5, 0.5, 0.4745], ["Ga", 0.6667, 0.8333, 0.4745], ["Ga", 0.5, 0.0, 0.4745], ["Ga", 0.6667, 0.3333, 0.4745], ["Ga", 0.8333, 0.6667, 0.4745], ["Ga", 0.8333, 0.1667, 0.4745], ["N", 0.1667, 0.6667, 0.4612], ["N", 0.3333, 1.0, 0.4612], ["N", 0.1667, 0.1667, 0.4612], ["N", 0.3333, 0.5, 0.4612], ["N", 0.5, 0.8333, 0.4612], ["N", 0.5, 0.3333, 0.4612], ["N", 0.6667, 0.6667, 0.4612], ["N", 0.8333, 1.0, 0.4612], ["N", 0.6667, 0.1667, 0.4612], ["N", 0.8333, 0.5, 0.4612], ["N", 0.0, 0.8333, 0.4612], ["N", 1.0, 0.3333, 0.4612], ["Ga", 0.1667, 0.6667, 0.4206], ["Ga", 0.3333, 1.0, 0.4206], ["Ga", 0.1667, 0.1667, 0.4206], ["Ga", 0.3333, 0.5, 0.4206], ["Ga", 0.5, 0.8333, 0.4206], ["Ga", 0.5, 0.3333, 0.4206], ["Ga", 0.6667, 0.6667, 0.4206], ["Ga", 0.8333, 1.0, 0.4206], ["Ga", 0.6667, 0.1667, 0.4206], ["Ga", 0.8333, 0.5, 0.4206], ["Ga", 0.0, 0.8333, 0.4206], ["Ga", 1.0, 0.3333, 0.4206], ["N", 0.0, 0.5, 0.4073], ["N", 0.1667, 0.8333, 0.4073], ["N", 0.0, 0.0, 0.4073], ["N", 0.1667, 0.3333, 0.4073], ["N", 0.3333, 0.6667, 0.4073], ["N", 0.3333, 0.1667, 0.4073], ["N", 0.5, 0.5, 0.4073], ["N", 0.6667, 0.8333, 0.4073], ["N", 0.5, 0.0, 0.4073], ["N", 0.6667, 0.3333, 0.4073], ["N", 0.8333, 0.6667, 0.4073], ["N", 0.8333, 0.1667, 0.4073], ["Ga", 0.0, 0.5, 0.3667], ["Ga", 0.1667, 0.8333, 0.3667], ["Ga", 0.0, 0.0, 0.3667], ["Ga", 0.1667, 0.3333, 0.3667], ["Ga", 0.3333, 0.6667, 0.3667], ["Ga", 0.3333, 0.1667, 0.3667], ["Ga", 0.5, 0.5, 0.3667], ["Ga", 0.6667, 0.8333, 0.3667], ["Ga", 0.5, 0.0, 0.3667], ["Ga", 0.6667, 0.3333, 0.3667], ["Ga", 0.8333, 0.6667, 0.3667], ["Ga", 0.8333, 0.1667, 0.3667], ["N", 0.1667, 0.6667, 0.3534], ["N", 0.3333, 1.0, 0.3534], ["N", 0.1667, 0.1667, 0.3534], ["N", 0.3333, 0.5, 0.3534], ["N", 0.5, 0.8333, 0.3534], ["N", 0.5, 0.3333, 0.3534], ["N", 0.6667, 0.6667, 0.3534], ["N", 0.8333, 1.0, 0.3534], ["N", 0.6667, 0.1667, 0.3534], ["N", 0.8333, 0.5, 0.3534], ["N", 0.0, 0.8333, 0.3534], ["N", 1.0, 0.3333, 0.3534], ["H", 0.3333, 1.0, 0.3322], ["H", 0.1667, 0.1667, 0.3322], ["H", 0.3333, 0.5, 0.3322], ["H", 0.5, 0.8333, 0.3322], ["H", 0.6667, 0.6667, 0.3322], ["H", 0.6667, 0.1667, 0.3322], ["H", 0.8333, 0.5, 0.3322], ["H", 0.0, 0.8333, 0.3322], ["H", 1.0, 0.3333, 0.3322], ["Ga", 0.0025, 0.5005, 0.0014], ["Ga", 0.1726, 0.8344, 1.0], ["Ga", 0.0019, 0.996, 0.0023], ["Ga", 0.1704, 0.3282, 0.9997], ["Ga", 0.3355, 0.6655, 0.0008], ["Ga", 0.3359, 0.1625, 0.0014], ["Ga", 0.501, 0.4945, 0.0009], ["Ga", 0.6699, 0.8259, 0.9985], ["Ga", 0.5121, 0.0019, 0.0016], ["Ga", 0.6688, 0.3337, 0.0007], ["Ga", 0.8323, 0.6608, 0.9986], ["Ga", 0.8401, 0.1666, 0.9989], ["N", 0.1708, 0.6675, 0.0133], ["N", 0.3401, 0.9981, 0.0134], ["N", 0.1697, 0.1629, 0.0143], ["N", 0.3334, 0.4979, 0.0131], ["N", 0.5045, 0.8305, 0.0128], ["N", 0.4991, 0.3291, 0.0142], ["N", 0.6679, 0.6604, 0.0133], ["N", 0.8328, 0.9959, 0.0128], ["N", 0.6761, 0.1698, 0.0136], ["N", 0.8375, 0.5008, 0.0138], ["N", 0.0023, 0.8281, 0.013], ["N", 0.0059, 0.3335, 0.0128], ["Ga", 0.1673, 0.667, 0.0541], ["Ga", 0.334, 0.9997, 0.0541], ["Ga", 0.1673, 0.1666, 0.0544], ["Ga", 0.3331, 0.4994, 0.0539], ["Ga", 0.501, 0.8328, 0.0538], ["Ga", 0.5, 0.333, 0.0544], ["Ga", 0.6673, 0.6661, 0.0537], ["Ga", 0.8325, 0.9994, 0.0537], ["Ga", 0.6686, 0.1678, 0.054], ["Ga", 0.8338, 0.5008, 0.054], ["Ga", 0.9999, 0.8318, 0.0538], ["Ga", 0.0007, 0.3329, 0.0537], ["N", 0.0, 0.5, 0.0672], ["N", 0.1667, 0.8333, 0.0672], ["N", 0.0, 0.0, 0.0672], ["N", 0.1667, 0.3333, 0.0672], ["N", 0.3333, 0.6667, 0.0672], ["N", 0.3333, 0.1667, 0.0672], ["N", 0.5, 0.5, 0.0672], ["N", 0.6667, 0.8333, 0.0672], ["N", 0.5, 0.0, 0.0672], ["N", 0.6667, 0.3333, 0.0672], ["N", 0.8333, 0.6667, 0.0672], ["N", 0.8333, 0.1667, 0.0672], ["Ga", 0.0, 0.5, 0.1078], ["Ga", 0.1667, 0.8333, 0.1078], ["Ga", 0.0, 0.0, 0.1078], ["Ga", 0.1667, 0.3333, 0.1078], ["Ga", 0.3333, 0.6667, 0.1078], ["Ga", 0.3333, 0.1667, 0.1078], ["Ga", 0.5, 0.5, 0.1078], ["Ga", 0.6667, 0.8333, 0.1078], ["Ga", 0.5, 0.0, 0.1078], ["Ga", 0.6667, 0.3333, 0.1078], ["Ga", 0.8333, 0.6667, 0.1078], ["Ga", 0.8333, 0.1667, 0.1078], ["N", 0.1667, 0.6667, 0.1211], ["N", 0.3333, 1.0, 0.1211], ["N", 0.1667, 0.1667, 0.1211], ["N", 0.3333, 0.5, 0.1211], ["N", 0.5, 0.8333, 0.1211], ["N", 0.5, 0.3333, 0.1211], ["N", 0.6667, 0.6667, 0.1211], ["N", 0.8333, 1.0, 0.1211], ["N", 0.6667, 0.1667, 0.1211], ["N", 0.8333, 0.5, 0.1211], ["N", 0.0, 0.8333, 0.1211], ["N", 1.0, 0.3333, 0.1211], ["Ga", 0.1667, 0.6667, 0.1617], ["Ga", 0.3333, 1.0, 0.1617], ["Ga", 0.1667, 0.1667, 0.1617], ["Ga", 0.3333, 0.5, 0.1617], ["Ga", 0.5, 0.8333, 0.1617], ["Ga", 0.5, 0.3333, 0.1617], ["Ga", 0.6667, 0.6667, 0.1617], ["Ga", 0.8333, 1.0, 0.1617], ["Ga", 0.6667, 0.1667, 0.1617], ["Ga", 0.8333, 0.5, 0.1617], ["Ga", 0.0, 0.8333, 0.1617], ["Ga", 1.0, 0.3333, 0.1617], ["N", 0.0, 0.5, 0.175], ["N", 0.1667, 0.8333, 0.175], ["N", 0.0, 0.0, 0.175], ["N", 0.1667, 0.3333, 0.175], ["N", 0.3333, 0.6667, 0.175], ["N", 0.3333, 0.1667, 0.175], ["N", 0.5, 0.5, 0.175], ["N", 0.6667, 0.8333, 0.175], ["N", 0.5, 0.0, 0.175], ["N", 0.6667, 0.3333, 0.175], ["N", 0.8333, 0.6667, 0.175], ["N", 0.8333, 0.1667, 0.175], ["Ga", 0.0, 0.5, 0.2156], ["Ga", 0.1667, 0.8333, 0.2156], ["Ga", 0.0, 0.0, 0.2156], ["Ga", 0.1667, 0.3333, 0.2156], ["Ga", 0.3333, 0.6667, 0.2156], ["Ga", 0.3333, 0.1667, 0.2156], ["Ga", 0.5, 0.5, 0.2156], ["Ga", 0.6667, 0.8333, 0.2156], ["Ga", 0.5, 0.0, 0.2156], ["Ga", 0.6667, 0.3333, 0.2156], ["Ga", 0.8333, 0.6667, 0.2156], ["Ga", 0.8333, 0.1667, 0.2156], ["N", 0.1667, 0.6667, 0.2289], ["N", 0.3333, 1.0, 0.2289], ["N", 0.1667, 0.1667, 0.2289], ["N", 0.3333, 0.5, 0.2289], ["N", 0.5, 0.8333, 0.2289], ["N", 0.5, 0.3333, 0.2289], ["N", 0.6667, 0.6667, 0.2289], ["N", 0.8333, 1.0, 0.2289], ["N", 0.6667, 0.1667, 0.2289], ["N", 0.8333, 0.5, 0.2289], ["N", 0.0, 0.8333, 0.2289], ["N", 1.0, 0.3333, 0.2289], ["H", 0.3333, 1.0, 0.2501], ["H", 0.1667, 0.1667, 0.2501], ["H", 0.3333, 0.5, 0.2501], ["H", 0.5, 0.8333, 0.2501], ["H", 0.6667, 0.6667, 0.2501], ["H", 0.6667, 0.1667, 0.2501], ["H", 0.8333, 0.5, 0.2501], ["H", 0.0, 0.8333, 0.2501], ["H", 1.0, 0.3333, 0.2501], ["N", 0.2329, 0.8151, 0.7119], ["Ga", 0.8354, 0.3238, 0.6368], ["O", 0.3489, 0.1112, 0.8302], ["Al", 0.0086, 0.1378, 0.9468], ["O", 0.8449, 0.2795, 0.7663], ["N", 0.906, 0.953, 0.863], ["Ga", 0.3433, 0.3097, 0.9451], ["Al", 0.2801, 0.1338, 0.7449], ["O", 0.9204, 0.8269, 0.9156], ["O", 0.1907, 0.2959, 0.8292], ["O", 0.9032, 0.465, 0.8729], ["O", 0.5667, 0.6552, 0.9145], ["N", 0.8927, 0.8496, 0.7937], ["Ga", 0.5921, 0.4736, 0.8348], ["N", 0.1539, 0.0212, 0.7169], ["N", 0.4604, 0.9861, 0.6226], ["N", 0.9902, 0.4931, 0.6204], ["O", 0.3862, 0.3108, 0.7303], ["O", 0.6585, 0.2896, 0.6226], ["Ga", 0.487, 0.8286, 0.6351], ["Ga", 0.0399, 0.9787, 0.8894], ["Ga", 0.5406, 0.9793, 0.8882], ["O", 0.8565, 0.5534, 0.7688], ["N", 0.7528, 0.2766, 0.9184], ["Ga", 0.0001, 0.1883, 0.6335], ["O", 0.0974, 0.8255, 0.761], ["O", 0.144, 0.6813, 0.8569], ["O", 0.4773, 0.3867, 0.8043], ["O", 0.0076, 0.994, 0.9636], ["N", 0.3297, 0.758, 0.7702], ["Ga", 0.2204, 0.828, 0.8858], ["O", 0.4336, 0.9031, 0.8215], ["Ga", 0.5294, 0.6448, 0.7388], ["Al", 0.7133, 0.9569, 0.7288], ["N", 0.5639, 0.1444, 0.8672], ["N", 0.4012, 0.3836, 0.6761], ["Ga", 0.737, 0.9094, 0.6667], ["O", 0.02, 0.5214, 0.9624], ["O", 0.6701, 0.9714, 0.6939], ["N", 0.6877, 0.9855, 0.9069], ["O", 0.3861, 0.0602, 0.7467], ["O", 0.9297, 0.3853, 0.7127], ["N", 0.9029, 0.0824, 0.7386], ["Al", 0.4324, 0.3991, 0.7689], ["O", 0.6498, 0.787, 0.9611], ["O", 0.0315, 0.6492, 0.8061], ["Ga", 0.4799, 0.6514, 0.9468], ["Ga", 0.4998, 0.3205, 0.6975], ["Al", 0.1727, 0.668, 0.9472], ["Ga", 0.2983, 0.9978, 0.6945], ["Al", 0.3649, 0.0078, 0.9488], ["N", 0.3564, 0.595, 0.7184], ["Ga", 0.8865, 0.9375, 0.8261], ["O", 0.0893, 0.4506, 0.7602], ["N", 0.6563, 0.8316, 0.6272], ["Ga", 0.7633, 0.2743, 0.8778], ["O", 0.384, 0.8241, 0.667], ["Al", 0.7447, 0.5351, 0.7419], ["O", 0.9652, 0.7487, 0.6637], ["Ga", 0.2727, 0.8486, 0.6367], ["Ga", 0.0472, 0.933, 0.6512], ["O", 0.0654, 0.4121, 0.9172], ["Ga", 0.2866, 0.8718, 0.751], ["Ga", 0.8341, 0.756, 0.6901], ["N", 0.1877, 0.8416, 0.9589], ["N", 0.8657, 0.1754, 0.9592], ["Ga", 0.0183, 0.8427, 0.948], ["Ga", 0.4854, 0.1522, 0.64], ["N", 0.1794, 0.3491, 0.6241], ["Ga", 0.9178, 0.3552, 0.9412], ["Ga", 0.0857, 0.5282, 0.8852], ["O", 0.1682, 0.2812, 0.9616], ["O", 0.3422, 0.1517, 0.9616], ["O", 0.69, 0.5312, 0.9114], ["O", 0.397, 0.5378, 0.7693], ["Al", 0.7475, 0.1364, 0.7886], ["O", 0.3459, 0.6151, 0.8299], ["Ga", 0.062, 0.8123, 0.7232], ["Al", 0.4954, 0.0886, 0.8297], ["Ga", 0.2705, 0.5834, 0.7561], ["N", 0.1085, 0.2902, 0.7103], ["O", 0.4655, 0.4826, 0.9627], ["Ga", 0.6569, 0.369, 0.9285], ["Ga", 0.9903, 0.2519, 0.8296], ["O", 0.7953, 0.6471, 0.6191], ["Ga", 0.8536, 0.0578, 0.886], ["O", 0.6314, 0.163, 0.807], ["O", 0.6733, 0.6985, 0.6704], ["Ga", 0.026, 0.0882, 0.7092], ["N", 0.2125, 0.9901, 0.8889], ["Al", 0.9703, 0.2885, 0.7405], ["O", 0.4701, 0.2921, 0.9132], ["Al", 0.3118, 0.4632, 0.8464], ["Ga", 0.9351, 0.6188, 0.6369], ["Ga", 0.2955, 0.6976, 0.6951], ["O", 0.4285, 0.0131, 0.9154], ["O", 0.6705, 0.3975, 0.7158], ["O", 0.4706, 0.1544, 0.68], ["N", 0.6634, 0.9652, 0.7677], ["Ga", 0.8471, 0.4816, 0.6989], ["O", 0.1589, 0.5347, 0.6734], ["Ga", 0.3007, 0.2246, 0.8137], ["Al", 0.5066, 0.4813, 0.8982], ["O", 0.6767, 0.3781, 0.9651], ["Al", 0.6532, 0.6595, 0.6347], ["O", 0.2295, 0.9727, 0.6579], ["O", 0.8278, 0.4583, 0.6621], ["O", 0.5963, 0.5292, 0.7532], ["O", 0.8818, 0.2103, 0.8638], ["Al", 0.7455, 0.6971, 0.9286], ["N", 0.8779, 0.0942, 0.8073], ["O", 0.839, 0.1705, 0.6167], ["O", 0.9649, 0.4006, 0.8191], ["N", 0.0337, 0.1387, 0.9087], ["O", 0.6967, 0.7877, 0.7285], ["O", 0.1061, 0.7987, 0.6178], ["O", 0.5014, 0.5154, 0.6204], ["Al", 0.3212, 0.7466, 0.8408], ["O", 0.2716, 0.2195, 0.7753], ["O", 0.3261, 0.6644, 0.96], ["O", 0.3241, 0.4013, 0.9141], ["N", 0.8791, 0.6584, 0.7161], ["N", 0.4667, 0.4598, 0.8612], ["Ga", 0.4044, 0.1339, 0.8887], ["O", 0.013, 0.0295, 0.6221], ["O", 0.3848, 0.8284, 0.8742], ["O", 0.153, 0.68, 0.9113], ["Al", 0.9604, 0.7296, 0.7854], ["Al", 0.1507, 0.329, 0.9018], ["O", 0.3671, 0.2094, 0.622], ["O", 0.524, 0.0233, 0.963], ["Ga", 0.352, 0.3583, 0.6392], ["Ga", 0.3014, 0.4047, 0.7052], ["O", 0.181, 0.4361, 0.8719], ["Ga", 0.6899, 0.0904, 0.9378], ["Ga", 0.9553, 0.4641, 0.783], ["O", 0.8456, 0.6917, 0.9603], ["Ga", 0.4952, 0.8706, 0.7869], ["Ga", 0.8673, 0.9835, 0.7735], ["O", 0.9332, 0.259, 0.6617], ["N", 0.926, 0.9596, 0.6782], ["Ga", 0.9393, 0.5455, 0.8372], ["Al", 0.0373, 0.3705, 0.6878], ["O", 0.7711, 0.5383, 0.8307], ["Ga", 0.1692, 0.5198, 0.6342], ["N", 0.3113, 0.6891, 0.6199]]}, "structure_after_r2scan": {"lattice_angstrom": [[9.567, 5.524, 0.0], [-9.567, 5.524, 0.0], [0.0, 0.0, 48.184]], "sites_fractional": [["Ga", 0.999, 0.5015, 0.5814], ["Ga", 0.1558, 0.8286, 0.5805], ["Ga", 0.0011, 0.0034, 0.5829], ["Ga", 0.17, 0.3395, 0.5831], ["Ga", 0.3294, 0.6723, 0.5816], ["Ga", 0.3346, 0.172, 0.5833], ["Ga", 0.499, 0.5049, 0.5814], ["Ga", 0.6676, 0.843, 0.5852], ["Ga", 0.4932, 0.0015, 0.5834], ["Ga", 0.6639, 0.3303, 0.5837], ["Ga", 0.8257, 0.6657, 0.5807], ["Ga", 0.8312, 0.1684, 0.5793], ["N", 0.1619, 0.6674, 0.567], ["N", 0.3256, 0.0013, 0.5695], ["N", 0.1679, 0.1706, 0.5699], ["N", 0.3329, 0.5045, 0.5688], ["N", 0.5013, 0.8388, 0.5695], ["N", 0.5018, 0.3375, 0.5695], ["N", 0.6631, 0.6741, 0.5692], ["N", 0.834, 0.0007, 0.5693], ["N", 0.6613, 0.1654, 0.5685], ["N", 0.8282, 0.4984, 0.5692], ["N", 0.992, 0.8348, 0.5686], ["N", 0.0024, 0.3357, 0.5682], ["Ga", 0.1662, 0.6665, 0.5276], ["Ga", 0.3327, 0.0005, 0.5288], ["Ga", 0.1672, 0.1674, 0.529], ["Ga", 0.3329, 0.5005, 0.5285], ["Ga", 0.5009, 0.8345, 0.529], ["Ga", 0.5007, 0.3338, 0.5288], ["Ga", 0.6659, 0.6684, 0.5286], ["Ga", 0.833, 0.9988, 0.5286], ["Ga", 0.6651, 0.1663, 0.5283], ["Ga", 0.8324, 0.499, 0.5286], ["Ga", 0.999, 0.8339, 0.5282], ["Ga", 0.0014, 0.3343, 0.5282], ["N", 0.0, 0.5, 0.5151], ["N", 0.1667, 0.8333, 0.5151], ["N", 0.0, 0.0, 0.5151], ["N", 0.1667, 0.3333, 0.5151], ["N", 0.3333, 0.6667, 0.5151], ["N", 0.3333, 0.1667, 0.5151], ["N", 0.5, 0.5, 0.5151], ["N", 0.6667, 0.8333, 0.5151], ["N", 0.5, 0.0, 0.5151], ["N", 0.6667, 0.3333, 0.5151], ["N", 0.8333, 0.6667, 0.5151], ["N", 0.8333, 0.1667, 0.5151], ["Ga", 0.0, 0.5, 0.4745], ["Ga", 0.1667, 0.8333, 0.4745], ["Ga", 0.0, 0.0, 0.4745], ["Ga", 0.1667, 0.3333, 0.4745], ["Ga", 0.3333, 0.6667, 0.4745], ["Ga", 0.3333, 0.1667, 0.4745], ["Ga", 0.5, 0.5, 0.4745], ["Ga", 0.6667, 0.8333, 0.4745], ["Ga", 0.5, 0.0, 0.4745], ["Ga", 0.6667, 0.3333, 0.4745], ["Ga", 0.8333, 0.6667, 0.4745], ["Ga", 0.8333, 0.1667, 0.4745], ["N", 0.1667, 0.6667, 0.4612], ["N", 0.3333, 1.0, 0.4612], ["N", 0.1667, 0.1667, 0.4612], ["N", 0.3333, 0.5, 0.4612], ["N", 0.5, 0.8333, 0.4612], ["N", 0.5, 0.3333, 0.4612], ["N", 0.6667, 0.6667, 0.4612], ["N", 0.8333, 1.0, 0.4612], ["N", 0.6667, 0.1667, 0.4612], ["N", 0.8333, 0.5, 0.4612], ["N", 0.0, 0.8333, 0.4612], ["N", 1.0, 0.3333, 0.4612], ["Ga", 0.1667, 0.6667, 0.4206], ["Ga", 0.3333, 1.0, 0.4206], ["Ga", 0.1667, 0.1667, 0.4206], ["Ga", 0.3333, 0.5, 0.4206], ["Ga", 0.5, 0.8333, 0.4206], ["Ga", 0.5, 0.3333, 0.4206], ["Ga", 0.6667, 0.6667, 0.4206], ["Ga", 0.8333, 1.0, 0.4206], ["Ga", 0.6667, 0.1667, 0.4206], ["Ga", 0.8333, 0.5, 0.4206], ["Ga", 0.0, 0.8333, 0.4206], ["Ga", 1.0, 0.3333, 0.4206], ["N", 0.0, 0.5, 0.4073], ["N", 0.1667, 0.8333, 0.4073], ["N", 0.0, 0.0, 0.4073], ["N", 0.1667, 0.3333, 0.4073], ["N", 0.3333, 0.6667, 0.4073], ["N", 0.3333, 0.1667, 0.4073], ["N", 0.5, 0.5, 0.4073], ["N", 0.6667, 0.8333, 0.4073], ["N", 0.5, 0.0, 0.4073], ["N", 0.6667, 0.3333, 0.4073], ["N", 0.8333, 0.6667, 0.4073], ["N", 0.8333, 0.1667, 0.4073], ["Ga", 0.0, 0.5, 0.3667], ["Ga", 0.1667, 0.8333, 0.3667], ["Ga", 0.0, 0.0, 0.3667], ["Ga", 0.1667, 0.3333, 0.3667], ["Ga", 0.3333, 0.6667, 0.3667], ["Ga", 0.3333, 0.1667, 0.3667], ["Ga", 0.5, 0.5, 0.3667], ["Ga", 0.6667, 0.8333, 0.3667], ["Ga", 0.5, 0.0, 0.3667], ["Ga", 0.6667, 0.3333, 0.3667], ["Ga", 0.8333, 0.6667, 0.3667], ["Ga", 0.8333, 0.1667, 0.3667], ["N", 0.1667, 0.6667, 0.3534], ["N", 0.3333, 1.0, 0.3534], ["N", 0.1667, 0.1667, 0.3534], ["N", 0.3333, 0.5, 0.3534], ["N", 0.5, 0.8333, 0.3534], ["N", 0.5, 0.3333, 0.3534], ["N", 0.6667, 0.6667, 0.3534], ["N", 0.8333, 1.0, 0.3534], ["N", 0.6667, 0.1667, 0.3534], ["N", 0.8333, 0.5, 0.3534], ["N", 0.0, 0.8333, 0.3534], ["N", 1.0, 0.3333, 0.3534], ["H", 0.3333, 1.0, 0.3322], ["H", 0.1667, 0.1667, 0.3322], ["H", 0.3333, 0.5, 0.3322], ["H", 0.5, 0.8333, 0.3322], ["H", 0.6667, 0.6667, 0.3322], ["H", 0.6667, 0.1667, 0.3322], ["H", 0.8333, 0.5, 0.3322], ["H", 0.0, 0.8333, 0.3322], ["H", 1.0, 0.3333, 0.3322], ["Ga", 0.0014, 0.4998, 0.0011], ["Ga", 0.1719, 0.8335, 0.9998], ["Ga", 0.0007, 0.9951, 0.002], ["Ga", 0.1695, 0.3277, 0.9995], ["Ga", 0.3353, 0.6652, 0.0004], ["Ga", 0.3347, 0.1617, 0.001], ["Ga", 0.5003, 0.4944, 0.0009], ["Ga", 0.6669, 0.828, 0.9996], ["Ga", 0.5109, 0.0017, 0.0014], ["Ga", 0.6677, 0.3333, 0.0002], ["Ga", 0.8301, 0.6604, 0.9981], ["Ga", 0.8396, 0.1659, 0.9987], ["N", 0.1701, 0.6666, 0.0132], ["N", 0.339, 0.998, 0.0135], ["N", 0.1688, 0.1623, 0.0142], ["N", 0.3325, 0.4974, 0.0131], ["N", 0.5011, 0.8305, 0.0136], ["N", 0.4983, 0.3286, 0.014], ["N", 0.6671, 0.6611, 0.0133], ["N", 0.8331, 0.9962, 0.0132], ["N", 0.6756, 0.1698, 0.0134], ["N", 0.8364, 0.5007, 0.0135], ["N", 0.001, 0.8272, 0.0128], ["N", 0.0054, 0.3333, 0.0128], ["Ga", 0.1673, 0.6669, 0.0539], ["Ga", 0.334, 0.9998, 0.054], ["Ga", 0.1673, 0.1666, 0.0543], ["Ga", 0.3328, 0.4995, 0.0537], ["Ga", 0.5002, 0.8328, 0.054], ["Ga", 0.4999, 0.3328, 0.0541], ["Ga", 0.6673, 0.666, 0.0536], ["Ga", 0.8327, 0.9997, 0.0537], ["Ga", 0.6686, 0.1678, 0.0538], ["Ga", 0.8337, 0.5009, 0.0537], ["Ga", 0.9997, 0.8316, 0.0535], ["Ga", 0.0007, 0.333, 0.0535], ["N", 0.0, 0.5, 0.0672], ["N", 0.1667, 0.8333, 0.0672], ["N", 0.0, 0.0, 0.0672], ["N", 0.1667, 0.3333, 0.0672], ["N", 0.3333, 0.6667, 0.0672], ["N", 0.3333, 0.1667, 0.0672], ["N", 0.5, 0.5, 0.0672], ["N", 0.6667, 0.8333, 0.0672], ["N", 0.5, 0.0, 0.0672], ["N", 0.6667, 0.3333, 0.0672], ["N", 0.8333, 0.6667, 0.0672], ["N", 0.8333, 0.1667, 0.0672], ["Ga", 0.0, 0.5, 0.1078], ["Ga", 0.1667, 0.8333, 0.1078], ["Ga", 0.0, 0.0, 0.1078], ["Ga", 0.1667, 0.3333, 0.1078], ["Ga", 0.3333, 0.6667, 0.1078], ["Ga", 0.3333, 0.1667, 0.1078], ["Ga", 0.5, 0.5, 0.1078], ["Ga", 0.6667, 0.8333, 0.1078], ["Ga", 0.5, 0.0, 0.1078], ["Ga", 0.6667, 0.3333, 0.1078], ["Ga", 0.8333, 0.6667, 0.1078], ["Ga", 0.8333, 0.1667, 0.1078], ["N", 0.1667, 0.6667, 0.1211], ["N", 0.3333, 1.0, 0.1211], ["N", 0.1667, 0.1667, 0.1211], ["N", 0.3333, 0.5, 0.1211], ["N", 0.5, 0.8333, 0.1211], ["N", 0.5, 0.3333, 0.1211], ["N", 0.6667, 0.6667, 0.1211], ["N", 0.8333, 1.0, 0.1211], ["N", 0.6667, 0.1667, 0.1211], ["N", 0.8333, 0.5, 0.1211], ["N", 0.0, 0.8333, 0.1211], ["N", 1.0, 0.3333, 0.1211], ["Ga", 0.1667, 0.6667, 0.1617], ["Ga", 0.3333, 1.0, 0.1617], ["Ga", 0.1667, 0.1667, 0.1617], ["Ga", 0.3333, 0.5, 0.1617], ["Ga", 0.5, 0.8333, 0.1617], ["Ga", 0.5, 0.3333, 0.1617], ["Ga", 0.6667, 0.6667, 0.1617], ["Ga", 0.8333, 1.0, 0.1617], ["Ga", 0.6667, 0.1667, 0.1617], ["Ga", 0.8333, 0.5, 0.1617], ["Ga", 0.0, 0.8333, 0.1617], ["Ga", 1.0, 0.3333, 0.1617], ["N", 0.0, 0.5, 0.175], ["N", 0.1667, 0.8333, 0.175], ["N", 0.0, 0.0, 0.175], ["N", 0.1667, 0.3333, 0.175], ["N", 0.3333, 0.6667, 0.175], ["N", 0.3333, 0.1667, 0.175], ["N", 0.5, 0.5, 0.175], ["N", 0.6667, 0.8333, 0.175], ["N", 0.5, 0.0, 0.175], ["N", 0.6667, 0.3333, 0.175], ["N", 0.8333, 0.6667, 0.175], ["N", 0.8333, 0.1667, 0.175], ["Ga", 0.0, 0.5, 0.2156], ["Ga", 0.1667, 0.8333, 0.2156], ["Ga", 0.0, 0.0, 0.2156], ["Ga", 0.1667, 0.3333, 0.2156], ["Ga", 0.3333, 0.6667, 0.2156], ["Ga", 0.3333, 0.1667, 0.2156], ["Ga", 0.5, 0.5, 0.2156], ["Ga", 0.6667, 0.8333, 0.2156], ["Ga", 0.5, 0.0, 0.2156], ["Ga", 0.6667, 0.3333, 0.2156], ["Ga", 0.8333, 0.6667, 0.2156], ["Ga", 0.8333, 0.1667, 0.2156], ["N", 0.1667, 0.6667, 0.2289], ["N", 0.3333, 1.0, 0.2289], ["N", 0.1667, 0.1667, 0.2289], ["N", 0.3333, 0.5, 0.2289], ["N", 0.5, 0.8333, 0.2289], ["N", 0.5, 0.3333, 0.2289], ["N", 0.6667, 0.6667, 0.2289], ["N", 0.8333, 1.0, 0.2289], ["N", 0.6667, 0.1667, 0.2289], ["N", 0.8333, 0.5, 0.2289], ["N", 0.0, 0.8333, 0.2289], ["N", 1.0, 0.3333, 0.2289], ["H", 0.3333, 1.0, 0.2501], ["H", 0.1667, 0.1667, 0.2501], ["H", 0.3333, 0.5, 0.2501], ["H", 0.5, 0.8333, 0.2501], ["H", 0.6667, 0.6667, 0.2501], ["H", 0.6667, 0.1667, 0.2501], ["H", 0.8333, 0.5, 0.2501], ["H", 0.0, 0.8333, 0.2501], ["H", 1.0, 0.3333, 0.2501], ["N", 0.2411, 0.8191, 0.7125], ["Ga", 0.8395, 0.3252, 0.6374], ["O", 0.3553, 0.1155, 0.8305], ["Al", 0.0088, 0.1353, 0.9465], ["O", 0.8528, 0.2786, 0.7665], ["N", 0.9058, 0.9466, 0.8631], ["Ga", 0.3432, 0.3093, 0.9449], ["Al", 0.2869, 0.1356, 0.7455], ["O", 0.9271, 0.82, 0.9144], ["O", 0.194, 0.2954, 0.8294], ["O", 0.9035, 0.4612, 0.873], ["O", 0.5776, 0.6488, 0.916], ["N", 0.8974, 0.8477, 0.7938], ["Ga", 0.5963, 0.4765, 0.8351], ["N", 0.1619, 0.0227, 0.7172], ["N", 0.4609, 0.9858, 0.6225], ["N", 0.9928, 0.4943, 0.6208], ["O", 0.3939, 0.3117, 0.7303], ["O", 0.6616, 0.2894, 0.6224], ["Ga", 0.4893, 0.829, 0.6354], ["Ga", 0.0436, 0.9778, 0.8887], ["Ga", 0.5419, 0.9766, 0.8877], ["O", 0.863, 0.5502, 0.7693], ["N", 0.7524, 0.2681, 0.9184], ["Ga", 0.0038, 0.1885, 0.6342], ["O", 0.1007, 0.8229, 0.7613], ["O", 0.1437, 0.6784, 0.857], ["O", 0.4851, 0.389, 0.8043], ["O", 0.0068, 0.9912, 0.9634], ["N", 0.3355, 0.7591, 0.7709], ["Ga", 0.2205, 0.8248, 0.8858], ["O", 0.4359, 0.9029, 0.8217], ["Ga", 0.5406, 0.6484, 0.7389], ["Al", 0.7229, 0.9598, 0.7288], ["N", 0.5672, 0.143, 0.867], ["N", 0.408, 0.3855, 0.6762], ["Ga", 0.7409, 0.9102, 0.6669], ["O", 0.019, 0.519, 0.9622], ["O", 0.6744, 0.9724, 0.6943], ["N", 0.6868, 0.9776, 0.9066], ["O", 0.3903, 0.0616, 0.7506], ["O", 0.9381, 0.3889, 0.7131], ["N", 0.9122, 0.0844, 0.7389], ["Al", 0.4405, 0.4024, 0.769], ["O", 0.6399, 0.8027, 0.9626], ["O", 0.0385, 0.6494, 0.8066], ["Ga", 0.4873, 0.655, 0.9472], ["Ga", 0.506, 0.3209, 0.6978], ["Al", 0.1727, 0.6648, 0.9469], ["Ga", 0.3009, 0.9978, 0.6941], ["Al", 0.3649, 0.0064, 0.9482], ["N", 0.3675, 0.5995, 0.7185], ["Ga", 0.8916, 0.9371, 0.826], ["O", 0.0988, 0.4513, 0.7606], ["N", 0.6583, 0.8322, 0.6271], ["Ga", 0.7653, 0.2704, 0.8776], ["O", 0.3873, 0.8253, 0.6671], ["Al", 0.752, 0.5313, 0.7424], ["O", 0.9622, 0.7467, 0.6643], ["Ga", 0.2741, 0.8486, 0.637], ["Ga", 0.0456, 0.9303, 0.6523], ["O", 0.0659, 0.4091, 0.9173], ["Ga", 0.2907, 0.8725, 0.7521], ["Ga", 0.8303, 0.7577, 0.693], ["N", 0.1877, 0.8396, 0.959], ["N", 0.866, 0.172, 0.9592], ["Ga", 0.0192, 0.8412, 0.9477], ["Ga", 0.4883, 0.1532, 0.6399], ["N", 0.1823, 0.3498, 0.6243], ["Ga", 0.9172, 0.3508, 0.9408], ["Ga", 0.0858, 0.5255, 0.8852], ["O", 0.1677, 0.2793, 0.9617], ["O", 0.3412, 0.1499, 0.9614], ["O", 0.6949, 0.5194, 0.909], ["O", 0.4092, 0.544, 0.7694], ["Al", 0.7544, 0.1345, 0.7884], ["O", 0.3476, 0.614, 0.8301], ["Ga", 0.0675, 0.8123, 0.7235], ["Al", 0.4995, 0.089, 0.8294], ["Ga", 0.2796, 0.5864, 0.7565], ["N", 0.1169, 0.2928, 0.7105], ["O", 0.465, 0.482, 0.963], ["Ga", 0.6547, 0.3585, 0.9278], ["Ga", 0.9937, 0.2507, 0.8298], ["O", 0.7951, 0.6456, 0.6191], ["Ga", 0.8532, 0.0521, 0.8857], ["O", 0.6351, 0.1571, 0.8066], ["O", 0.6765, 0.7012, 0.6706], ["Ga", 0.0345, 0.0908, 0.7096], ["N", 0.2149, 0.9884, 0.8888], ["Al", 0.9789, 0.2899, 0.7409], ["O", 0.469, 0.2883, 0.913], ["Al", 0.3135, 0.4627, 0.8465], ["Ga", 0.9354, 0.6188, 0.6375], ["Ga", 0.3029, 0.7008, 0.6959], ["O", 0.4309, 0.0118, 0.9151], ["O", 0.6769, 0.3957, 0.7159], ["O", 0.474, 0.1546, 0.6797], ["N", 0.6701, 0.9619, 0.7675], ["Ga", 0.8538, 0.4829, 0.699], ["O", 0.1655, 0.5372, 0.6737], ["Ga", 0.3068, 0.2282, 0.8135], ["Al", 0.5077, 0.4747, 0.8981], ["O", 0.6755, 0.3762, 0.9646], ["Al", 0.6549, 0.6599, 0.6353], ["O", 0.2293, 0.971, 0.658], ["O", 0.8288, 0.4568, 0.6623], ["O", 0.6053, 0.5309, 0.7528], ["O", 0.8835, 0.2063, 0.8638], ["Al", 0.7554, 0.6835, 0.9255], ["N", 0.8837, 0.093, 0.8074], ["O", 0.8439, 0.1727, 0.6171], ["O", 0.9661, 0.3981, 0.8195], ["N", 0.0358, 0.1362, 0.9086], ["O", 0.7097, 0.7897, 0.7268], ["O", 0.1072, 0.7964, 0.6179], ["O", 0.5028, 0.5172, 0.6204], ["Al", 0.3214, 0.7453, 0.8404], ["O", 0.2763, 0.2256, 0.7752], ["O", 0.3253, 0.6606, 0.9599], ["O", 0.3255, 0.4009, 0.914], ["N", 0.8845, 0.6572, 0.7166], ["N", 0.4683, 0.4587, 0.8611], ["Ga", 0.4065, 0.1313, 0.8878], ["O", 0.0147, 0.0286, 0.6225], ["O", 0.3845, 0.8258, 0.8741], ["O", 0.1527, 0.6772, 0.9113], ["Al", 0.9661, 0.7282, 0.7858], ["Al", 0.1517, 0.3275, 0.9017], ["O", 0.3698, 0.2102, 0.6219], ["O", 0.5225, 0.0219, 0.9631], ["Ga", 0.3548, 0.3588, 0.6395], ["Ga", 0.3098, 0.4085, 0.7056], ["O", 0.1816, 0.4341, 0.8719], ["Ga", 0.6888, 0.0814, 0.9376], ["Ga", 0.9638, 0.4633, 0.7834], ["O", 0.8422, 0.6901, 0.9596], ["Ga", 0.5016, 0.8742, 0.787], ["Ga", 0.8751, 0.9836, 0.7736], ["O", 0.94, 0.2621, 0.6621], ["N", 0.929, 0.9607, 0.6789], ["Ga", 0.9421, 0.5449, 0.8374], ["Al", 0.0449, 0.3732, 0.6884], ["O", 0.7761, 0.5427, 0.8315], ["Ga", 0.172, 0.5208, 0.6346], ["N", 0.3132, 0.69, 0.62]]}, "definitions": "The barrier for holes is the channel's valence edge less the insulator's, and that for electrons is the insulator's conduction edge less the channel's. By our own rule, the glass's valence edge passes over one filled level for every 20 anions, which in oxides usually puts it 0.2 to 0.7 eV under the highest, and with nitrogen can put it further. Its conduction edge passes over up to as many empty levels that are spread over fewer than ten atoms.", "run_times": ["r²SCAN and HSE06 on the channel's crystal (4 atoms): 11 s on 16 vCPUs (Intel Xeon).", "melt, quench and vibrations of the glass with PET-MAD, 6 runs (129 atoms): 3,050 to 4,004 s each on 4 vCPUs (AMD EPYC).", "r²SCAN relaxation of the glass in the DFT code, 6 runs (129 atoms): 147 to 541 s each on 16 vCPUs (AMD EPYC, Intel Xeon).", "levels of the glass in the DFT code, once with HSE06 and twice with dielectric-dependent PBE0, 6 runs (129 atoms): 323 to 1,130 s each on 16 vCPUs (AMD EPYC, Intel Xeon).", "melt and quench of the insulator on the channel with PET-MAD, 10 runs (314 atoms): 800 to 1,915 s each on 16 vCPUs (AMD EPYC, Intel Xeon).", "r²SCAN relaxation of the stack in the DFT code, 10 runs (404 atoms): 433 to 1,512 s each on 16 vCPUs (Intel Xeon)."]}